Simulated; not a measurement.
{"formula": "CoMn2O6", "space_group": "Cmce", "property": "Bader charges", "method": {"name": "r²SCAN+U+rVV10 (U = 2.3 eV on Co and 1.7 eV on Mn), with Bader's analysis of the density", "program": "our DFT code", "known_error": "In our tests on over 100 crystals, our DFT code's and VASP's mean charges of an element differed by 0.01 e in the median, and by about 0.3 e at most, in perchlorates, where our DFT code's match a calculation with all the electrons."}, "notes": ["A Bader charge is not an oxidation state: in a salt it's usually smaller, and in an alloy it also counts how the atoms share the space.", "Our own script averages the atoms' charges, and gives any maximum of the density on a bond between two like atoms of a non-metal or metalloid to those atoms.", "The remaining notes are on the crystal's structure and ground state.", "In our tests on oxides, the gap in r²SCAN with a U missed measured ones by 0.5 eV on average, and was about as often too wide as too narrow.", "r²SCAN+U+rVV10 can choose the wrong magnetic order, or give one to a crystal that really has none."], "caution": "The crystal's structure or ground state is in some doubt; see the notes after the results.", "values": {"mean_charges_e": {"Co": 1.68, "Mn": 2.0, "O": -0.95}, "mean_basin_volumes_Å3": {"Co": 6.8, "Mn": 6.8, "O": 12.3}}, "structure": {"cell": {"a": 8.548, "b": 4.914, "c": 8.943}, "sites": [["Co", "4a", 0, 0, 0], ["Mn", "8d", 0.3334, 0, 0], ["O", "8f", 0, 0.1693, 0.3946], ["O", "16g", 0.1655, 0.1649, 0.1057]], "relaxed_in": "r²SCAN+U+rVV10 (U = 2.3 eV on Co and 1.7 eV on Mn)", "starting_structure": "a calculated one from the Alexandria database"}, "ground_state": {"method": "r²SCAN+U+rVV10", "program": "our DFT code", "energy_above_hull_meV_per_atom": 126, "magnetic_order": "ferromagnetic"}, "notes_on_the_results": {"notes": ["The remaining notes are on the crystal's structure and ground state.", "Another structure of this formula, one from the Materials Project in space group C2/m, lies 5 meV per atom below the crystal."]}, "run_times": {"this_property": ["Our DFT code, r²SCAN+U+rVV10 single point with Bader charges (18 atoms, 256 k-points, spin-polarised): 34 s on 16 vCPUs (AMD EPYC)."]}}